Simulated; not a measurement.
{"film": "amorphous In–Zn oxide (In:Zn = 5:1)", "defect": "an oxygen vacancy", "method": "Plane-wave PAW DFT in VASP 6.6.1, with the potentials In_d, Ga_d_GW, Zn, O and H, at 450 eV, in a periodic amorphous cell of about 72 metal atoms, made self-consistent at the one k-point (¼, ¼, ¼). Each run begins with a rough one in PBEsol, which in a charged cell gives a BRMIX warning, as it starts from neutral atoms. Every run is a single point at a structure that r²SCAN relaxed in our DFT code, in a cell that a learned potential had quenched. A defect's structure is a minimum from a search about one site. It needn't be the lowest there, nor its charge the stable one. The cell has one defect for about 100 O, and a uniform background cancels any charge. Its O are matched to the perfect film's by the least movement, which also names any vacant site, and a distance from the defect is from the nearest of that site and its H. The O K edge is the absorption of X-rays by one O's 1s electron, in the dipole approximation, as the mean of three polarisations. The cell is made self-consistent, without spin, with a whole 1s electron or half of one taken from that O and from the cell, in the meta-GGA r²SCAN or LAK. With that density held, the empty levels are found at four special k-points. A line's energy is its level, plus the cost in total energy of the whole hole in the same functional, plus one constant for each method, which puts crystalline ZnO's highest peak at 537.6 eV, the median of seven published spectra, which span 1.1 eV. Lines are Gaussians, 1 eV wide at half height, and there are no vibrations or excitations of a second electron. Everything is for 528 to 548 eV. The edge is where the cross-section first reaches 0.25 Mb, the mean energy is weighted by it, and a peak is a maximum that stands out by 3% of the highest. An initial-state shift is the depth of r²SCAN's 1s level with no hole, less the mean in the perfect cell. For that, the levels of the half of the atoms that lie furthest from the defect are aligned with the perfect cell's. The O is the hydroxyl's, or at a vacancy the one within 4 Å whose level the vacancy changes most, up or down. It's compared with the O at the same site of the perfect film. A film's spectrum would be the mean over all its O. In, Ga and Zn count as bonded to O within 2.65, 2.35 and 2.5 Å, and to H within 2.45, 2.2 and 2.25, and H to O within 1.3.", "film's_making": "The film is modelled by 7 cubic, periodic and stoichiometric cells of 174 atoms, with no surface and no hydrogen of their own. A learned potential cooled each from a melt, at 30 K/ps from 1,900 to 700 K, at no pressure. Most compositions were cooled more slowly, but those like this one then tend to crystallise. 1 more of this film's cells was dropped for beginning to crystallise. r²SCAN relaxed the cells to zero pressure, though a cube keeps a shear stress of about 1 GPa, and aged them: it put a vacancy (neutral, and +2) or a proton at each O, or a hydride beside each metal atom, relaxed, undid that and relaxed again, and kept any form that was over 0.04 eV lower with no O–O or metal–metal bond. A wider search can still find lower ones. A sputtered or ALD film isn't made so, and its structure may differ.", "known_errors": "At three sites in r²SCAN with a whole hole, a 3×3×3 mesh in place of the four k-points changed the cross-section by 1% on average, and moved the edge and peaks by at most 0.1 eV, though a faint peak can come or go. No larger cell was tried, and no second code has repeated a spectrum.", "lab_check": "Six measured peaks of crystalline β-Ga₂O₃, In₂O₃ and Mg(OH)₂ were compared with our nearest ones. On the scale that we had fixed beforehand, from the highest peaks of ZnO and MgO, r²SCAN's with a whole hole were 1.0 eV off on average, or 30% of the peaks' spacing, which misses our bar of 15%. That matched different peaks of MgO, so after seeing the spectra we set the scale here on ZnO alone. On it the miss is 0.5 eV (15%) with a whole hole in either functional, which is no fresh test. Half a hole does as well on the oxides, but gives no separate first peak in the hydroxide. The heights weren't checked, and we found no measured spectrum of a film like these or of a defect.", "series": "O K edges: oxygen vacancies in amorphous In–Zn oxide (In:Zn = 5:1)", "cell": {"name": "cell 4, site 150", "atoms_with_no_defect": "In60 Zn12 O102", "side_Å": 13.25, "film's_density_g/cm³": 6.63}, "charge": "0", "metals_about_the_vacant_site_in_the_perfect_film": "In3", "atoms_within_4_Å_of_the_defect_or_described_below,_by_their_numbers_in_this_cell,_xyz_in_Å": "the vacant site: 0.00 0.00 0.00; In 51: 0.33 0.05 -1.54; In 1: -1.49 -0.91 0.69; In 42: 1.53 -0.26 1.42; O 130: -0.44 -0.67 2.66; O 129: 1.23 1.67 2.12; O 166: -2.94 0.66 0.41; O 119: -0.94 -2.90 0.14; O 154: 0.77 2.97 -0.23; O 111: -1.24 0.88 -2.70; O 75: 1.80 -2.31 1.04; O 168: 0.79 -2.08 -2.25; O 80: 3.17 0.65 0.40; O 161: 1.87 0.91 -2.58; In 2: -2.87 1.66 -1.50; In 19: 0.96 -3.47 -0.55; Zn 65: -0.63 3.60 0.84; In 23: -0.33 1.40 3.49; O 149: -3.15 -2.01 1.25; In 27: 2.62 2.80 0.94", "about_this_form": ["In r²SCAN this form's highest filled level lies 0.3 to 0.7 eV under the conduction edge. "], "O": "atom 168", "is": "the most changed O within 4 Å", "neighbours_(and_how_many_O_each_metal_has)": "Zn at 1.97 Å (4 O), In at 2.12 Å (6 O), In at 2.21 Å (6 O), In at 2.29 Å (3 O)", "from_the_defect_Å": 3.16, "in_the_perfect_film": "Zn at 1.98 Å (4 O), In at 2.13 Å (4 O), In at 2.14 Å (6 O), In at 2.23 Å (6 O)", "moved_from_there_Å": 0.05, "initial-state_shift_in_r²SCAN_eV": 0.61, "of_which_the_change_from_the_perfect_film_eV": -0.27, "absorption_in_the_perfect_film": {"cross-section_in_Mb_at_every_0.5_eV_from_528_eV": {"r²SCAN, whole hole": "0.00 0.00 0.00 0.00 0.00 0.00 0.02 0.07 0.21 0.47 0.71 0.84 1.01 1.12 1.05 0.97 0.99 0.98 0.91 0.73 0.59 0.59 0.58 0.56 0.50 0.44 0.41 0.39 0.35 0.31 0.26 0.25 0.25 0.24 0.24 0.24 0.25 0.28 0.29 0.31 0.32", "r²SCAN, half a hole": "0.00 0.00 0.00 0.00 0.00 0.02 0.05 0.12 0.26 0.48 0.64 0.81 0.97 1.04 1.04 1.13 1.23 1.21 1.11 0.94 0.86 0.81 0.81 0.76 0.66 0.60 0.56 0.51 0.44 0.36 0.33 0.32 0.29 0.28 0.28 0.27 0.30 0.31 0.32 0.33 0.33", "LAK, whole hole": "0.00 0.00 0.00 0.00 0.00 0.00 0.03 0.09 0.23 0.48 0.69 0.83 1.02 1.12 1.05 0.95 0.96 0.98 0.89 0.68 0.54 0.55 0.54 0.52 0.47 0.42 0.40 0.37 0.34 0.31 0.26 0.24 0.24 0.24 0.23 0.24 0.25 0.27 0.29 0.30 0.33"}, "peaks_in_eV_(and_Mb)": {"r²SCAN, whole hole": "534.5 (1.12)", "r²SCAN, half a hole": "536.0 (1.23)", "LAK, whole hole": "534.5 (1.12), 536.3 (0.98)"}, "edge_eV": {"r²SCAN, whole hole": 532.1, "r²SCAN, half a hole": 531.97, "LAK, whole hole": 532.06}, "mean_energy_eV": {"r²SCAN, whole hole": 538.0, "r²SCAN, half a hole": 538.2, "LAK, whole hole": 537.96}}, "absorption_with_the_defect": {"cross-section_in_Mb_at_every_0.5_eV_from_528_eV": {"r²SCAN, whole hole": "0.00 0.00 0.00 0.00 0.01 0.03 0.09 0.18 0.30 0.47 0.61 0.74 0.98 1.18 1.20 1.11 0.98 0.92 0.82 0.64 0.58 0.57 0.55 0.49 0.41 0.38 0.37 0.36 0.34 0.30 0.28 0.27 0.25 0.25 0.26 0.26 0.27 0.29 0.29 0.30 0.32", "r²SCAN, half a hole": "0.00 0.00 0.00 0.01 0.03 0.08 0.14 0.22 0.35 0.46 0.57 0.72 0.94 1.10 1.28 1.34 1.24 1.17 1.01 0.87 0.80 0.81 0.77 0.63 0.55 0.52 0.49 0.46 0.40 0.37 0.35 0.31 0.30 0.30 0.29 0.30 0.31 0.31 0.31 0.32 0.34", "LAK, whole hole": "0.00 0.00 0.00 0.00 0.01 0.04 0.10 0.18 0.30 0.47 0.61 0.75 0.99 1.19 1.19 1.09 0.97 0.89 0.75 0.59 0.54 0.54 0.52 0.46 0.39 0.37 0.36 0.34 0.32 0.30 0.28 0.27 0.25 0.24 0.25 0.26 0.27 0.28 0.29 0.30 0.32"}, "peaks_in_eV_(and_Mb)": {"r²SCAN, whole hole": "534.8 (1.21)", "r²SCAN, half a hole": "535.3 (1.35)", "LAK, whole hole": "534.7 (1.21)"}, "edge_eV": {"r²SCAN, whole hole": 531.84, "r²SCAN, half a hole": 531.61, "LAK, whole hole": 531.83}, "mean_energy_eV": {"r²SCAN, whole hole": 537.91, "r²SCAN, half a hole": 538.03, "LAK, whole hole": 537.87}}, "change_from_the_perfect_film_eV": {"edge": {"r²SCAN, whole hole": -0.26, "r²SCAN, half a hole": -0.36, "LAK, whole hole": -0.22}, "mean energy": {"r²SCAN, whole hole": -0.09, "r²SCAN, half a hole": -0.17, "LAK, whole hole": -0.09}}, "run_times": ["r²SCAN ground state, with core levels and field gradients, in VASP, 2 runs (173 to 174 atoms): 455 to 573 s each on 16 vCPUs (Intel Xeon).", "r²SCAN single point with a core hole, and its absorption at that density, in VASP, 2 runs (173 to 174 atoms): 1,574 to 2,517 s each on 16 vCPUs (AMD EPYC).", "r²SCAN single point with half a core hole, and its absorption at that density, in VASP, 2 runs (173 to 174 atoms): 2,623 to 2,874 s each on 16 vCPUs (AMD EPYC).", "LAK single point with a core hole, and its absorption at that density, in VASP, 2 runs (173 to 174 atoms): 2,110 to 3,060 s each on 16 vCPUs (AMD EPYC, Intel Xeon).", "LAK ground state, with core levels and field gradients, in VASP, 2 runs (173 to 174 atoms): 701 to 756 s each on 16 vCPUs (AMD EPYC, Intel Xeon)."]}